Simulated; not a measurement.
{"formula": "Tl3Mn2USe6", "space_group": "C2/m", "property": "refractive index and optical absorption", "method": {"name": "r²SCAN+rVV10 by independent particles, moved to HSE06's gap, without excitons, local fields, phonons or spin–orbit coupling", "program": "dft", "known_error": "We have no test on magnets, and in our tests on 54 other crystals with direct gaps over 1.2 eV, it missed the refractive index measured below the gap by 3% on average."}, "notes": ["Spin–orbit coupling, which is left out, splits a partly filled f shell, and may change the gap and this spectrum markedly.", "HSE06 can hold up moments and open a false gap in a compound that is really a metal, as many with one d electron or a mixed valence are.", "The onsets share the error of HSE06's gap. We have no test on such magnets, and in our tests on four magnetic dioxides of actinides HSE06 missed the measured gap by 0.3 eV on average.", "Coordinates of k are in the reciprocal axes of the conventional cell.", "The remaining notes are on the crystal's structure and ground state.", "A partly filled 5f shell has several states in r²SCAN, and a calculation can end in one that is up to 0.1 eV per atom above the lowest, with another gap and another ranking of the magnetic orders.", "The ground state's moments on uranium are the spins alone, without the orbital moments that spin–orbit coupling brings. The real moments on uranium, and their order, may be quite different, or they may vanish.", "r²SCAN puts the filled 5f levels of uranium too high and the empty ones too low, so the real gap may be much wider than r²SCAN's.", "r²SCAN+rVV10 can choose the wrong magnetic order, or give one to a crystal that really has none."], "caution": "Some of these results are doubtful; see the notes after them.", "values": {"refractive_index_at_long_wavelengths": 3.24, "electronic_permittivity": 10.5, "refractive_index_at_589_nm": 2.97, "refractive_index_at_589_nm_by_polarisation": {"along b": 2.58, "nearly perpendicular to the bc plane": 2.84, "at 6° from c": 3.42}, "birefringence_at_long_wavelengths": 0.167, "birefringence_at_589_nm": 0.841, "abbe_number": null, "onset_of_direct_absorption_at_1_per_μm_eV": 1.37, "onset_above_band_gap_eV": 0.22, "onset_of_direct_absorption_at_10_per_μm_eV": 1.59, "direct_absorption_at_589_nm_per_μm": 25, "efficiency_of_an_ideal_solar_cell_0.5_μm_thick_by_direct_absorption_percent": 27.1}, "structure": {"cell": {"a": 6.815, "b": 11.8, "c": 8.047, "beta": 106.38}, "sites": [["Tl", "2a", 0, 0, 0], ["Tl", "4g", 0, 0.3352, 0], ["Mn", "4h", 0, 0.1669, 0.5], ["U", "2d", 0, 0.5, 0.5], ["Se", "4i", 0.2277, 0, 0.6983], ["Se", "8j", 0.2348, 0.3311, 0.6982]], "relaxed_in": "r²SCAN+rVV10", "starting_structure": "a calculated one from the Alexandria database"}, "ground_state": {"method": "r²SCAN+rVV10", "program": "dft", "energy_above_hull_meV_per_atom": 0, "magnetic_order": "ferromagnetic", "kind_of_order_is_decided_in_this_method": false}, "notes_on_the_results": {"notes": ["Every transition is moved up by 0.65 eV, which makes the least direct gap 1.27 eV, as in HSE06. The band gap in HSE06 is 1.16 eV, and without a phonon or the flip of a spin nothing is absorbed between the two.", "The transition across r²SCAN+rVV10's least direct gap, at a point near k = (0.66, 0, −0.36), is forbidden or nearly so: its Kane energy 2|p|²/m is under 0.01 eV. The first transition at that point whose mean Kane energy is 1 eV or more lies 2.39 eV higher.", "Some polarisation reaches 1 per μm at 1.34 eV, and at 1.43 eV all of them do, a spread of 0.10 eV. The first polarisation lies at 6° from a and the last at 34° from c, 78° apart.", "Up to 8 eV, the mean ε₂, smoothed by 0.1 eV, has peaks of 8.3 at 1.9 eV and 14 at 5.0 eV.", "Light of 589 nm lies above the direct gap, so the index there is the real part of a complex one, which we haven't tested and which can change fast with the wavelength. The mean index doesn't rise from 656 nm to 486, where it is 3.56 and 3.09, so it has no Abbe number.", "Sunlight (AM1.5G) offers 42.1 mA/cm² above the band gap of 1.16 eV, of which a film 500 nm thick on a mirror, with no reflection at its front, absorbs 34.4 by direct transitions. With only the radiative loss of a perfect absorber with that gap, a film's efficiency would be 27.1%. That is as uncertain as the absorption near the edge.", "The shift exceeds the gap that it corrects, so the strength of the absorption near the edge is uncertain. Where that absorption is strong, the index is uncertain too, even at long wavelengths. In a magnet one shift for all transitions is crude, and those within an ion's own shell, which colour many such crystals, are missing. With Tl and uranium, spin–orbit coupling could lower the edge by anything from almost nothing to about 1.2 eV, and no value from this spectrum is corrected for that. If p, d or f levels of Tl and uranium form a band edge, spin–orbit coupling mixes them, which can brighten a weak or forbidden transition, though not one that parity forbids, and can shrink the spread between polarisations. r²SCAN+rVV10 misplaces the f levels of uranium, so the transitions from or to them are unreliable.", "The remaining notes are on the crystal's structure and ground state.", "The magnetic order is undecided, since the lowest states are too close to rank with confidence.", "The gap depends on the order: in r²SCAN+rVV10 and on the same k-points, another state, with opposed spins and no net moment, has a gap that is 0.11 eV wider."]}, "run_times": {"this_property": ["HSE06 single point with band energies, 2 runs (12 atoms, 3×3×3 k-mesh, bands at 11 k-points, spin-polarised): 4.2 to 11 min each on 16 vCPUs.", "PBEsol+U single point, 2 runs (12 atoms, 12 k-points, spin-polarised): 13 to 31 s each on 4 vCPUs (Intel Xeon).", "PBEsol+U search for the lowest filling of the orbitals (12 atoms, 12 k-points, spin-polarised, light settings): 68 s on 4 vCPUs (Intel Xeon).", "r²SCAN+rVV10 single point with independent-particle optics, 2 runs (12 atoms, 192 k-points, spin-polarised): 2.5 min (1 k-point for the optics, 41 empty bands) and 9.3 min (79 empty bands, k·p interpolation between the k-points) on 16 vCPUs.", "Together these used 7.3 vCPU-hours."]}}